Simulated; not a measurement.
{"material": "amorphous SiO₂/largely crystalline HfO₂ with an oxide layer of 75% Ca and 25% Zr", "family": "dipole layers between amorphous silica and largely crystalline hafnia", "design": {"dopant": "Ca", "codopant": "Zr", "share": 25}, "added_cations_1e14_per_cm2": {"Ca": 5.44, "Zr": 1.81}, "method": "Learned potentials made this structure. NEP89 quenched the two films, and PET-MAD relaxed them, and then, with every mass set to 25 u, melted the middle of the stack at 5000 K, held it at 3200 K for 4.5 ps, cooled it to 1400 K in 9 ps and then to 100 K, and relaxed it. r²SCAN at 500 eV (PAW, Γ point, dipole correction) then relaxed it for up to 12 steps, towards 0.12 eV/Å. Atoms tagged 0 stayed where the potentials put them, and those tagged 2 moved as one body. The undoped stacks' and crystalline oxides' values were calculated beforehand in the DFT code, with the same PAW files. A threshold shift is the vacuum step of a blank, which is the same stack with a layer of HfO₂, less this stack's.", "check_against_measurements": "This method missed its check: for six elements, differences between mean shifts were 0.32 V off, where 0.25 was allowed and predicting no change gives 0.44. That supports a large change's direction, and not its size. The other quantities are unchecked. No measured shift was compared for Ca. No measured shift was compared for Zr.", "limits": "There is no silicon channel, gate metal or fixed charge, and the layer was put at the interface by hand. The potentials have no explicit long-range electrostatics. PET-MAD's energies favour large dipoles more than r²SCAN's do, so it probably exaggerates differences between layers. The slab's free faces can set its gap. The melt's height is fixed by an assumed volume for each oxide, which the added thickness mostly repeats.", "note": "This is one small glass. Its step scatters from glass to glass by 0.6 to 1.2 V, depending on the layer, so only the mean of many is a prediction. A state's shares are as the DFT code divides it among the atoms, and another division would give other shares.", "zero_of_the_shifts": "The blank only adds HfO₂ to HfO₂, which should shift nothing, yet its vacuum step lies 0.26 ± 0.05 V from that of the stack with no layer, for an unknown cause. So the zero of these shifts is unsure by about that much, and those from the blank were mostly more negative than the measured ones.", "threshold_shift_of_all_cells_V": {"mean": -0.646, "standard_error": 0.07, "cells": 127, "mean_from_the_stack_with_no_layer": -0.382}, "r2SCAN": {"vacuum_step_hafnia_less_silica_eV": -1.734, "slab_gap_eV": 3.517, "highest_filled_state_shares": {"Si": 0.04, "O": 0.95, "Hf": 0.0, "Ca": 0.01, "Zr": 0.0}, "lowest_empty_state_shares": {"Si": 0.0, "O": 0.4, "Hf": 0.59, "Ca": 0.0, "Zr": 0.0}, "threshold_shift_V": 0.486, "largest_force_left_eV_per_angstrom": 0.107, "dopants": {"Ca": {"effective_coordination_number": 5.38, "oxygen_bond_angstrom": 2.405, "share_of_its_oxygens_on_Si": 0.68, "share_of_its_oxygens_on_Hf": 0.36}, "Zr": {"effective_coordination_number": 4.65, "oxygen_bond_angstrom": 2.054, "share_of_its_oxygens_on_Si": 0.4, "share_of_its_oxygens_on_Hf": 0.5}}, "Si_O_Si_bridges": 41, "oxygens_on_one_Si": 14, "O_O_bonds": 0}, "structure_from_the_learned_potentials": {"cell_angstrom": [10.5, 10.5, 29.0], "elements": "Si O O O O O O Si O Si O O Si O Si Si O O O O O O O Si O Si Si Si O Si O O Si O Si O O O Si Si O O O O O O Si Si O O O O O O Si Si O O O O O Si Si O O O O Si O Si O Si Hf O O Hf O O Hf Hf Hf O O Hf O O Hf O O O O O O Hf Hf O O Hf O O O O O O O O Hf O O Hf O O Hf Hf O O Hf O O O O O O Hf O Hf O O O Hf O O O Hf Hf Hf Hf O O O O O Hf Hf Ca O O Zr Zr Ca Ca O Ca O O O O O Ca O Ca O", "tags": "111010101010111010011001010101100011111010010110000111001101001101000001211112221112221121212212111211121112221221221211222121111212212121212222111111111111111111", "positions_angstrom": [[8.621, 4.219, 14.58], [2.112, 9.271, 12.236], [2.263, 6.579, 11.888], [4.388, 4.452, 6.34], [0.821, 0.378, 14.054], [7.135, 4.186, 6.273], [2.23, 1.439, 12.097], [8.097, 5.47, 6.649], [7.62, 1.841, 12.227], [2.338, 1.19, 6.085], [6.392, 1.201, 10.064], [5.652, 2.505, 7.718], [5.527, 7.18, 9.894], [7.0, 6.513, 10.172], [8.704, 7.292, 14.801], [0.326, 8.301, 8.71], [7.99, 9.139, 11.652], [5.387, 7.601, 8.318], [7.51, 8.94, 7.251], [5.906, 10.4, 12.443], [1.633, 5.01, 17.765], [2.685, 3.723, 8.052], [7.8, 0.941, 7.842], [1.292, 0.174, 12.53], [9.202, 10.196, 5.696], [6.222, 1.339, 11.679], [0.176, 9.542, 6.027], [3.436, 5.458, 11.863], [9.549, 5.746, 5.948], [3.363, 2.367, 11.347], [9.489, 3.187, 13.697], [5.148, 8.707, 6.056], [6.307, 1.23, 8.489], [0.181, 9.492, 7.641], [1.528, 7.959, 11.455], [9.467, 4.321, 15.983], [9.529, 8.624, 9.652], [4.597, 6.086, 10.846], [7.39, 5.091, 9.404], [5.132, 10.328, 6.312], [7.071, 3.757, 14.825], [1.743, 5.409, 6.112], [5.978, 4.854, 8.554], [2.955, 3.971, 11.452], [0.517, 6.892, 7.919], [3.502, 1.927, 9.796], [3.544, 4.169, 14.691], [0.481, 6.482, 6.345], [0.49, 7.967, 5.56], [2.345, 2.781, 5.627], [3.814, 0.568, 5.767], [5.52, 8.555, 10.716], [1.549, 8.242, 9.838], [10.319, 10.489, 11.637], [2.765, 4.144, 6.482], [6.256, 7.944, 6.987], [7.847, 4.161, 10.595], [6.204, 7.772, 13.168], [8.501, 5.274, 8.224], [4.882, 2.246, 11.929], [6.557, 0.323, 5.65], [7.849, 10.387, 6.58], [6.397, 8.902, 12.053], [10.452, 7.888, 11.924], [1.267, 0.123, 5.455], [0.943, 2.537, 9.705], [5.297, 0.058, 7.938], [2.272, 2.344, 8.798], [1.971, 1.234, 7.668], [5.749, 4.013, 7.164], [7.004, 6.656, 6.369], [9.521, 9.048, 11.22], [10.161, 2.294, 23.11], [7.254, 2.452, 17.625], [4.871, 3.979, 19.492], [0.65, 5.784, 19.444], [9.764, 9.145, 17.776], [3.763, 4.043, 23.536], [2.32, 7.542, 22.015], [4.911, 5.791, 23.103], [3.417, 3.99, 18.062], [7.346, 0.618, 19.78], [4.102, 5.942, 18.176], [10.159, 5.794, 23.118], [6.161, 5.792, 21.518], [6.203, 0.541, 23.484], [0.712, 2.353, 19.398], [2.077, 2.217, 17.806], [9.011, 7.545, 23.545], [7.249, 9.399, 17.79], [9.014, 0.55, 23.544], [4.785, 0.591, 19.652], [9.012, 4.042, 23.54], [4.91, 9.289, 23.108], [0.577, 9.272, 19.406], [0.91, 9.287, 21.533], [4.107, 2.663, 14.484], [8.616, 4.114, 18.153], [9.842, 5.972, 17.786], [0.954, 4.045, 23.483], [7.276, 7.642, 19.842], [9.995, 7.532, 19.708], [2.125, 3.979, 19.897], [3.438, 9.29, 21.721], [7.83, 7.27, 16.169], [2.157, 7.266, 16.427], [3.272, 7.795, 18.062], [8.69, 2.295, 21.721], [0.954, 0.544, 23.483], [7.576, 7.544, 22.011], [9.409, 0.645, 16.03], [3.762, 7.542, 23.535], [10.162, 9.293, 23.12], [5.741, 5.91, 19.446], [8.689, 9.296, 21.734], [3.435, 5.792, 21.719], [8.723, 0.583, 17.882], [0.917, 2.293, 21.527], [2.08, 0.6, 19.902], [7.42, 3.836, 19.868], [0.909, 5.797, 21.531], [3.441, 2.291, 21.726], [6.204, 4.049, 23.483], [6.073, 2.291, 19.365], [3.763, 0.54, 23.539], [5.968, 9.405, 19.374], [10.074, 0.544, 19.464], [4.228, 4.44, 16.147], [1.932, 9.554, 17.855], [7.577, 0.545, 22.016], [2.042, 7.528, 19.683], [8.688, 5.795, 21.73], [6.202, 7.538, 23.479], [8.466, 7.533, 18.169], [7.574, 4.045, 22.011], [3.312, 0.585, 18.283], [4.91, 2.292, 23.115], [10.02, 4.128, 19.664], [6.164, 2.298, 21.533], [7.216, 5.716, 18.126], [0.953, 7.544, 23.493], [6.164, 9.288, 21.526], [2.325, 4.042, 22.01], [2.326, 0.541, 22.012], [8.463, 0.631, 13.915], [9.824, 2.432, 17.88], [8.517, 8.815, 14.305], [5.756, 2.478, 15.753], [0.894, 5.769, 16.069], [0.393, 9.315, 15.736], [0.37, 2.351, 15.488], [6.446, 0.776, 15.273], [6.595, 5.576, 12.52], [4.636, 2.153, 17.605], [8.408, 5.821, 13.973], [1.914, 4.362, 14.902], [10.298, 7.169, 15.124], [4.792, 7.765, 19.584], [6.43, 9.048, 15.579], [4.499, 9.418, 17.622], [9.56, 2.678, 11.016], [4.053, 5.193, 13.404]]}, "structure_after_r2SCAN": {"cell_angstrom": [10.5, 10.5, 29.0], "elements": "Si O O O O O O Si O Si O O Si O Si Si O O O O O O O Si O Si Si Si O Si O O Si O Si O O O Si Si O O O O O O Si Si O O O O O O Si Si O O O O O Si Si O O O O Si O Si O Si Hf O O Hf O O Hf Hf Hf O O Hf O O Hf O O O O O O Hf Hf O O Hf O O O O O O O O Hf O O Hf O O Hf Hf O O Hf O O O O O O Hf O Hf O O O Hf O O O Hf Hf Hf Hf O O O O O Hf Hf Ca O O Zr Zr Ca Ca O Ca O O O O O Ca O Ca O", "tags": "111010101010111010011001010101100011111010010110000111001101001101000001211112221112221121212212111211121112221221221211222121111212212121212222111111111111111111", "positions_angstrom": [[9.152, 4.572, 14.232], [2.28, 9.321, 12.112], [2.36, 6.625, 11.869], [4.388, 4.452, 6.34], [1.117, 0.598, 13.826], [7.135, 4.186, 6.273], [2.529, 1.492, 11.953], [8.097, 5.47, 6.649], [7.82, 1.949, 12.15], [2.338, 1.19, 6.085], [6.487, 1.196, 10.05], [5.652, 2.505, 7.718], [5.598, 7.315, 9.884], [7.061, 6.622, 10.117], [9.315, 7.61, 14.463], [0.326, 8.301, 8.71], [8.094, 9.376, 11.529], [5.387, 7.601, 8.318], [7.51, 8.94, 7.251], [6.011, 10.565, 12.443], [2.373, 5.451, 17.446], [2.685, 3.723, 8.052], [7.8, 0.941, 7.842], [1.531, 0.273, 12.317], [9.202, 10.196, 5.696], [6.398, 1.465, 11.648], [0.176, 9.542, 6.027], [3.586, 5.558, 11.723], [9.549, 5.746, 5.948], [3.583, 2.485, 11.209], [9.95, 3.507, 13.324], [5.148, 8.707, 6.056], [6.307, 1.23, 8.489], [0.181, 9.492, 7.641], [1.63, 8.001, 11.394], [10.012, 4.657, 15.626], [9.56, 8.625, 9.656], [4.615, 6.242, 10.668], [7.374, 5.159, 9.398], [5.132, 10.328, 6.312], [7.577, 4.156, 14.444], [1.743, 5.409, 6.112], [5.978, 4.854, 8.554], [3.104, 4.063, 11.349], [0.517, 6.892, 7.919], [3.61, 1.995, 9.677], [4.034, 4.347, 14.476], [0.481, 6.482, 6.345], [0.49, 7.967, 5.56], [2.345, 2.781, 5.627], [3.814, 0.568, 5.767], [5.625, 8.679, 10.722], [1.599, 8.256, 9.779], [10.519, 10.562, 11.519], [2.765, 4.144, 6.482], [6.256, 7.944, 6.987], [7.817, 4.294, 10.644], [6.482, 7.993, 13.171], [8.501, 5.274, 8.224], [5.098, 2.446, 11.785], [6.557, 0.323, 5.65], [7.849, 10.387, 6.58], [6.545, 9.092, 12.009], [10.562, 7.972, 11.88], [1.267, 0.123, 5.455], [1.003, 2.542, 9.749], [5.297, 0.058, 7.938], [2.272, 2.344, 8.798], [1.971, 1.234, 7.668], [5.749, 4.013, 7.164], [7.004, 6.656, 6.369], [9.635, 9.151, 11.191], [10.923, 2.687, 22.75], [7.933, 2.862, 17.27], [5.61, 4.402, 19.166], [1.364, 6.17, 19.103], [10.467, 9.513, 17.476], [4.525, 4.436, 23.176], [3.083, 7.935, 21.654], [5.674, 6.184, 22.742], [4.129, 4.395, 17.758], [8.068, 1.011, 19.422], [4.866, 6.348, 17.782], [10.921, 6.186, 22.758], [6.923, 6.185, 21.158], [6.965, 0.934, 23.124], [1.429, 2.732, 19.042], [2.789, 2.607, 17.474], [9.774, 7.938, 23.185], [7.951, 9.74, 17.468], [9.777, 0.943, 23.184], [5.505, 0.965, 19.291], [9.774, 4.435, 23.18], [5.672, 9.682, 22.748], [1.304, 9.641, 19.068], [1.673, 9.68, 21.173], [4.625, 2.844, 14.358], [9.321, 4.475, 17.803], [10.556, 6.335, 17.416], [1.716, 4.438, 23.123], [7.982, 8.023, 19.501], [10.708, 7.892, 19.367], [2.865, 4.368, 19.548], [4.201, 9.683, 21.36], [8.507, 7.615, 15.872], [2.772, 7.65, 16.068], [3.965, 8.159, 17.677], [9.452, 2.688, 21.361], [1.717, 0.936, 23.123], [8.338, 7.937, 21.651], [9.982, 0.976, 15.751], [4.525, 7.934, 23.175], [10.924, 9.686, 22.76], [6.454, 6.328, 19.107], [9.451, 9.689, 21.374], [4.197, 6.185, 21.359], [9.407, 0.924, 17.595], [1.68, 2.685, 21.167], [2.824, 0.976, 19.547], [8.174, 4.188, 19.522], [1.671, 6.189, 21.171], [4.204, 2.684, 21.366], [6.966, 4.441, 23.123], [6.787, 2.694, 19.025], [4.526, 0.933, 23.179], [6.668, 9.783, 19.033], [10.816, 0.919, 19.136], [4.806, 4.804, 15.819], [2.63, 9.94, 17.497], [8.339, 0.938, 21.656], [2.766, 7.916, 19.316], [9.45, 6.188, 21.37], [6.965, 7.931, 23.119], [9.161, 7.904, 17.827], [8.336, 4.438, 21.651], [4.022, 0.967, 17.928], [5.672, 2.685, 22.755], [10.758, 4.508, 19.303], [6.926, 2.691, 21.172], [7.936, 6.088, 17.818], [1.715, 7.937, 23.132], [6.926, 9.681, 21.166], [3.087, 4.434, 21.65], [3.088, 0.934, 21.652], [9.036, 0.849, 13.686], [10.529, 2.794, 17.536], [9.033, 9.099, 13.944], [6.402, 2.786, 15.469], [1.509, 6.121, 15.766], [1.105, 9.596, 15.494], [0.895, 2.662, 15.143], [7.075, 1.076, 15.082], [6.86, 5.749, 12.532], [5.335, 2.563, 17.325], [8.951, 6.16, 13.653], [2.414, 4.546, 14.696], [10.915, 7.496, 14.768], [5.479, 8.168, 19.243], [6.948, 9.316, 15.293], [5.198, 9.775, 17.244], [9.65, 2.944, 10.97], [4.427, 5.328, 13.152]]}, "run_times": ["melt and quench of 2 cells with the learned potential PET-MAD, 64 runs (162 atoms): 1,955 to 5,903 s each on 4 vCPUs (AMD EPYC, Intel Xeon).", "r²SCAN relaxation, 127 runs (162 atoms): 81 to 926 s each on 16 vCPUs (AMD EPYC, Intel Xeon).", "HSE06 single point, 4 runs (162 atoms): 489 to 983 s each on 16 vCPUs (AMD EPYC, Intel Xeon)."]}